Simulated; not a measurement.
{"material": "amorphous SiO₂/largely crystalline HfO₂ with an oxide layer of Gd", "family": "dipole layers between amorphous silica and largely crystalline hafnia", "design": {"dopant": "Gd", "codopant": null, "share": 50}, "added_cations_1e14_per_cm2": {"Gd": 7.26}, "method": "Learned potentials made this structure. NEP89 quenched the two films, and PET-MAD relaxed them, and then, with every mass set to 25 u, melted the middle of the stack at 5000 K, held it at 3200 K for 4.5 ps, cooled it to 1400 K in 9 ps and then to 100 K, and relaxed it. r²SCAN in VASP at 420 eV (PAW, Γ point, dipole correction) then relaxed it for up to 12 steps, towards 0.12 eV/Å. Atoms tagged 0 stayed where the potentials put them, and those tagged 2 moved as one body. A threshold shift is the vacuum step of a blank, which is the same stack with a layer of HfO₂, less this stack's. The learned potential is poor for open 4f shells, so it melted Y in place of Gd, and only the DFT relaxation tells the two apart. There Gd is trivalent, with its 4f electrons held in the core, so their levels are left out of the gap. Our DFT code has no PAW file of Eu, Gd or Yb with 4f in the core, so VASP calculated these cells. The undoped ones are our DFT code's.", "check_against_measurements": "This method missed its check: for six elements, differences between mean shifts were 0.32 V off, where 0.25 was allowed and predicting no change gives 0.44. That supports a large change's direction, and not its size. The other quantities are unchecked. Measured with Gd alone, in other stacks: about −0.35 V from a cap of unknown dose, though +0.11 V without the gate's silicon overlayer (Caraveo-Frescas et al., Applied Physics Letters, 2012).", "limits": "There is no silicon channel, gate metal or fixed charge, and the layer was put at the interface by hand. The potentials have no explicit long-range electrostatics. PET-MAD's energies favour large dipoles more than r²SCAN's do, so it probably exaggerates differences between layers. The slab's free faces can set its gap. The melt's height is fixed by an assumed volume for each oxide, which the added thickness mostly repeats.", "note": "This is one small glass. Its step scatters from glass to glass by 0.6 to 1.2 V, depending on the layer, so only the mean of many is a prediction. A state's shares are of its weight inside VASP's PAW spheres, and another division would give other shares.", "zero_of_the_shifts": "The blank only adds HfO₂ to HfO₂, which should shift nothing, yet its vacuum step lies 0.26 ± 0.05 V from that of the stack with no layer, for an unknown cause. So the zero of these shifts is unsure by about that much, and those from the blank were mostly more negative than the measured ones.", "threshold_shift_of_all_cells_V": {"mean": -0.396, "standard_error": 0.07, "cells": 127, "mean_from_the_stack_with_no_layer": -0.132}, "r2SCAN": {"vacuum_step_hafnia_less_silica_eV": -1.786, "slab_gap_eV": 3.649, "highest_filled_state_shares": {"Si": 0.0, "O": 0.95, "Hf": 0.04, "Gd": 0.01}, "lowest_empty_state_shares": {"Si": 0.0, "O": 0.15, "Hf": 0.85, "Gd": 0.0}, "threshold_shift_V": -0.296, "largest_force_left_eV_per_angstrom": 0.586, "dopants": {"Gd": {"effective_coordination_number": 5.27, "oxygen_bond_angstrom": 2.287, "share_of_its_oxygens_on_Si": 0.37, "share_of_its_oxygens_on_Hf": 0.63}}, "Si_O_Si_bridges": 41, "oxygens_on_one_Si": 14, "O_O_bonds": 0}, "structure_from_the_learned_potentials": {"cell_angstrom": [10.5, 10.5, 29.0], "elements": "Si Si Si O O Si O Si O O O O O Si O Si O Si O O O Si O O Si O O O O O Si Si Si O Si Si O Si O O O O Si O Si O O O O O Si Si O O O Si Si O O O Si O O Si O O O O O O O O Hf O O O Hf O O O O O O O O O O O Hf Hf O O O O Hf O Hf Hf Hf Hf Hf O O O O Hf O Hf O Hf Hf O O O O Hf O O Hf O Hf Hf Hf O O Hf Hf O Hf Hf O O O O Hf O O O O O O O O O O Gd Gd O O O O Gd O Gd O Gd Gd O O O Gd O O Gd", "tags": "10000010011110101010001000001111110011000001101000111111111011110110100012221221221222211111122111212121121212221121112221122111221221211122122111111111111111111111", "positions_angstrom": [[3.303, 4.911, 11.227], [4.351, 6.326, 8.727], [2.448, 8.462, 7.878], [2.838, 4.144, 6.038], [7.627, 9.33, 5.18], [5.653, 1.527, 7.627], [5.058, 0.833, 8.949], [7.677, 0.293, 5.874], [6.146, 0.677, 6.308], [0.036, 3.489, 12.616], [7.157, 7.537, 12.218], [3.914, 6.12, 10.271], [4.259, 8.965, 13.315], [7.079, 5.138, 5.98], [6.99, 9.352, 14.074], [1.261, 4.443, 6.288], [1.917, 4.35, 10.468], [0.442, 7.311, 6.228], [3.95, 9.757, 10.827], [1.574, 8.473, 6.494], [0.241, 3.421, 5.486], [9.214, 2.897, 5.803], [8.862, 5.397, 11.969], [8.537, 1.519, 5.144], [8.112, 7.9, 5.81], [5.745, 7.101, 8.568], [7.882, 7.853, 7.431], [10.353, 6.924, 7.679], [9.968, 3.765, 10.1], [7.972, 9.92, 11.469], [0.066, 7.61, 9.168], [9.298, 10.163, 10.552], [7.523, 6.12, 11.436], [0.268, 6.225, 9.971], [7.291, 6.694, 8.42], [4.309, 4.074, 6.716], [9.378, 8.648, 13.197], [7.83, 8.941, 12.774], [3.362, 9.729, 8.226], [4.557, 2.524, 7.029], [8.149, 4.062, 5.419], [8.451, 0.153, 7.292], [8.473, 1.536, 8.161], [9.558, 8.74, 9.756], [3.67, 0.177, 9.507], [7.405, 5.312, 7.572], [1.463, 8.401, 9.151], [3.285, 7.091, 7.792], [7.002, 2.208, 8.23], [9.685, 7.836, 5.376], [4.303, 10.307, 12.34], [9.275, 3.855, 11.6], [7.893, 6.499, 9.882], [0.398, 5.049, 14.92], [9.452, 2.942, 15.042], [8.674, 1.516, 14.954], [10.353, 9.96, 13.235], [9.087, 0.948, 9.573], [0.048, 10.457, 11.628], [4.376, 4.826, 8.151], [0.247, 3.614, 14.262], [6.191, 5.284, 11.733], [3.205, 5.628, 12.656], [0.648, 4.714, 9.494], [0.984, 4.418, 7.907], [2.525, 1.221, 9.888], [1.14, 9.668, 14.089], [9.368, 2.627, 7.401], [9.485, 0.695, 13.836], [7.318, 6.586, 5.246], [1.026, 5.926, 5.65], [5.529, 4.662, 5.791], [4.044, 1.22, 18.341], [3.838, 6.424, 22.034], [6.325, 1.178, 23.793], [3.838, 9.924, 22.036], [6.519, 3.053, 19.726], [6.367, 6.425, 21.836], [1.12, 6.42, 21.857], [5.104, 4.697, 20.086], [6.324, 4.676, 23.79], [3.526, 1.17, 23.854], [8.235, 10.372, 19.113], [8.765, 8.172, 23.856], [1.08, 4.671, 23.813], [6.325, 8.181, 23.786], [9.094, 2.917, 22.042], [2.93, 10.073, 18.105], [6.478, 9.806, 19.731], [4.133, 4.59, 18.132], [5.174, 8.173, 20.061], [0.275, 4.65, 20.139], [2.433, 8.169, 19.821], [6.367, 9.931, 21.832], [2.377, 6.422, 23.437], [0.217, 9.97, 18.126], [1.312, 2.753, 19.763], [9.484, 1.134, 18.239], [10.212, 1.169, 22.336], [1.482, 9.936, 19.687], [7.618, 9.922, 23.421], [3.362, 4.541, 16.248], [1.122, 9.922, 21.856], [2.574, 7.874, 16.208], [2.898, 3.083, 18.573], [2.376, 2.92, 23.436], [7.695, 4.758, 19.992], [10.209, 4.669, 22.339], [0.092, 6.455, 18.021], [7.618, 6.422, 23.423], [2.376, 9.922, 23.437], [9.094, 9.92, 22.04], [10.438, 8.162, 20.207], [0.182, 2.827, 18.091], [6.369, 2.92, 21.834], [3.502, 2.882, 15.109], [5.415, 1.213, 20.139], [0.008, 1.184, 20.177], [7.617, 2.919, 23.422], [3.525, 8.172, 23.853], [4.956, 4.674, 22.317], [6.534, 7.085, 16.365], [6.567, 6.409, 19.653], [1.122, 2.916, 21.854], [3.84, 2.923, 22.038], [1.185, 6.588, 19.769], [6.713, 10.169, 15.906], [4.97, 3.333, 14.088], [4.955, 8.175, 22.315], [4.957, 1.174, 22.316], [6.136, 6.192, 14.764], [1.081, 8.173, 23.814], [8.764, 4.669, 23.854], [8.1, 2.605, 18.642], [10.21, 8.172, 22.339], [7.642, 8.05, 19.791], [5.722, 10.448, 17.93], [8.756, 0.701, 16.396], [1.081, 1.173, 23.814], [8.767, 1.168, 23.855], [3.146, 0.79, 13.03], [9.095, 6.421, 22.044], [3.524, 4.673, 23.852], [5.238, 8.668, 16.164], [7.83, 6.248, 17.819], [2.999, 9.699, 15.044], [2.025, 2.152, 11.686], [7.068, 1.455, 14.842], [5.309, 6.359, 17.905], [1.657, 2.774, 14.3], [3.945, 3.425, 11.401], [5.96, 2.8, 12.287], [2.659, 5.95, 18.49], [3.796, 8.104, 18.066], [7.849, 8.65, 16.558], [5.002, 6.777, 13.062], [1.626, 6.025, 16.341], [3.807, 1.228, 16.202], [2.599, 1.129, 19.984], [5.401, 2.982, 18.042], [9.22, 4.573, 18.414], [5.605, 0.704, 12.251], [8.062, 2.88, 11.795], [9.198, 8.297, 18.294]]}, "structure_after_r2SCAN": {"cell_angstrom": [10.5, 10.5, 29.0], "elements": "Si Si Si O O Si O Si O O O O O Si O Si O Si O O O Si O O Si O O O O O Si Si Si O Si Si O Si O O O O Si O Si O O O O O Si Si O O O Si Si O O O Si O O Si O O O O O O O O Hf O O O Hf O O O O O O O O O O O Hf Hf O O O O Hf O Hf Hf Hf Hf Hf O O O O Hf O Hf O Hf Hf O O O O Hf O O Hf O Hf Hf Hf O O Hf Hf O Hf Hf O O O O Hf O O O O O O O O O O Gd Gd O O O O Gd O Gd O Gd Gd O O O Gd O O Gd", "tags": "10000010011110101010001000001111110011000001101000111111111011110110100012221221221222211111122111212121121212221121112221122111221221211122122111111111111111111111", "positions_angstrom": [[3.354, 4.966, 11.271], [4.351, 6.326, 8.727], [2.448, 8.462, 7.878], [2.838, 4.144, 6.038], [7.627, 9.33, 5.18], [5.653, 1.527, 7.627], [5.03, 0.869, 8.96], [7.677, 0.293, 5.874], [6.146, 0.677, 6.308], [0.124, 3.517, 12.631], [7.255, 7.508, 11.991], [3.927, 6.164, 10.284], [4.238, 9.044, 13.206], [7.079, 5.138, 5.98], [7.075, 9.224, 13.779], [1.261, 4.443, 6.288], [1.976, 4.425, 10.482], [0.442, 7.311, 6.228], [3.591, 10.076, 10.858], [1.574, 8.473, 6.494], [0.241, 3.421, 5.486], [9.214, 2.897, 5.803], [8.878, 5.316, 11.934], [8.537, 1.519, 5.144], [8.112, 7.9, 5.81], [5.745, 7.101, 8.568], [7.882, 7.853, 7.431], [10.353, 6.924, 7.679], [10.106, 3.708, 10.113], [8.096, 9.95, 11.322], [0.085, 7.585, 9.153], [9.415, 10.168, 10.409], [7.58, 6.052, 11.319], [0.287, 6.216, 9.977], [7.291, 6.694, 8.42], [4.309, 4.074, 6.716], [9.528, 8.63, 12.971], [7.971, 8.882, 12.526], [3.362, 9.729, 8.226], [4.557, 2.524, 7.029], [8.149, 4.062, 5.419], [8.451, 0.153, 7.292], [8.473, 1.536, 8.161], [9.566, 8.738, 9.635], [3.558, 0.319, 9.404], [7.405, 5.312, 7.572], [1.486, 8.372, 9.163], [3.285, 7.091, 7.792], [7.002, 2.208, 8.23], [9.685, 7.836, 5.376], [4.301, 10.402, 12.292], [9.37, 3.803, 11.584], [8.026, 6.442, 9.797], [0.252, 5.01, 15.064], [9.643, 2.802, 15.055], [8.958, 1.346, 14.763], [10.546, 9.912, 13.001], [9.189, 0.992, 9.516], [0.254, 10.385, 11.392], [4.376, 4.826, 8.151], [0.35, 3.62, 14.27], [6.217, 5.251, 11.504], [3.293, 5.678, 12.715], [0.707, 4.724, 9.488], [0.984, 4.418, 7.907], [2.432, 1.446, 9.545], [1.306, 9.624, 13.895], [9.368, 2.627, 7.401], [9.754, 0.763, 13.481], [7.318, 6.586, 5.246], [1.026, 5.926, 5.65], [5.529, 4.662, 5.791], [4.653, 0.938, 17.96], [4.559, 6.097, 21.521], [7.046, 0.851, 23.28], [4.559, 9.597, 21.522], [7.25, 2.729, 19.233], [7.089, 6.098, 21.323], [1.842, 6.093, 21.344], [5.875, 4.368, 19.618], [7.046, 4.349, 23.277], [4.247, 0.844, 23.341], [8.904, 10.053, 18.657], [9.486, 7.845, 23.343], [1.801, 4.344, 23.3], [7.046, 7.854, 23.273], [9.816, 2.59, 21.528], [3.58, 9.725, 17.586], [7.166, 9.458, 19.271], [4.843, 4.25, 17.644], [5.879, 7.836, 19.602], [0.958, 4.311, 19.611], [3.096, 7.841, 19.359], [7.088, 9.604, 21.319], [3.098, 6.094, 22.924], [0.926, 9.671, 17.558], [1.963, 2.445, 19.274], [10.167, 0.797, 17.788], [10.934, 0.842, 21.823], [2.132, 9.573, 19.18], [8.339, 9.596, 22.908], [3.987, 4.148, 15.834], [1.843, 9.596, 21.342], [3.174, 7.509, 15.73], [3.645, 2.832, 18.318], [3.098, 2.593, 22.923], [8.456, 4.413, 19.391], [10.931, 4.342, 21.826], [0.824, 6.18, 17.55], [8.339, 6.095, 22.91], [3.098, 9.595, 22.924], [9.815, 9.593, 21.526], [11.143, 7.856, 19.713], [0.937, 2.42, 17.556], [7.091, 2.594, 21.32], [3.889, 2.526, 14.577], [6.106, 0.893, 19.677], [0.673, 0.843, 19.686], [8.339, 2.592, 22.909], [4.246, 7.844, 23.34], [5.677, 4.347, 21.804], [7.219, 6.736, 15.909], [7.31, 6.042, 19.158], [1.843, 2.589, 21.341], [4.562, 2.596, 21.524], [1.878, 6.244, 19.266], [7.208, 9.846, 15.688], [5.484, 3.073, 13.816], [5.676, 7.848, 21.802], [5.678, 0.847, 21.803], [6.698, 5.89, 14.325], [1.802, 7.846, 23.3], [9.485, 4.342, 23.341], [8.814, 2.261, 18.14], [10.932, 7.845, 21.826], [8.321, 7.72, 19.281], [6.285, 10.108, 17.532], [9.297, 0.317, 16.014], [1.802, 0.846, 23.3], [9.488, 0.841, 23.342], [3.318, 1.032, 13.098], [9.816, 6.094, 21.531], [4.245, 4.346, 23.338], [5.861, 8.218, 15.829], [8.54, 5.965, 17.305], [3.073, 9.613, 15.111], [1.997, 2.169, 11.484], [7.368, 1.19, 14.806], [6.04, 5.948, 17.45], [1.858, 3.035, 14.316], [3.917, 3.442, 11.433], [6.114, 2.741, 11.859], [3.372, 5.613, 18.019], [4.506, 7.704, 17.648], [8.461, 8.332, 16.038], [5.176, 6.818, 13.142], [2.297, 5.591, 15.797], [4.171, 1.095, 15.928], [3.231, 0.765, 19.484], [6.075, 2.621, 17.598], [9.938, 4.241, 17.621], [5.666, 0.62, 12.02], [8.247, 2.72, 11.692], [9.892, 7.971, 17.753]]}, "run_times": ["melt and quench of 2 cells with the learned potential PET-MAD, 64 runs (164 atoms): 2,354 to 4,982 s each on 4 vCPUs (AMD EPYC, Intel Xeon).", "r²SCAN relaxation in VASP, 128 runs (164 atoms): 1,077 to 14,718 s each on 16 vCPUs (AMD EPYC, Intel Xeon).", "HSE06 single point in VASP, 4 runs (164 atoms): 1,086 to 1,858 s each on 16 vCPUs (AMD EPYC)."]}